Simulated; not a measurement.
{"formula": "AcSAt", "space_group": "R-3m", "property": "refractive index and optical absorption", "method": {"name": "r²SCAN with spin–orbit coupling, by independent particles, with the shift that would give HSE06's gap without the coupling, and without excitons, local fields or phonons", "program": "dft", "known_error": "In our tests it missed 15 measured gaps of compounds of Tl, Pb or Bi by 0.4 eV on average, mostly too low, and eight refractive indices were 4% too high."}, "notes": ["Each transition is smeared by 0.1 eV, which limits how well an onset is placed.", "Local fields would lower the index and the absorption most for light polarised perpendicular to its layers. In our tests on four layered semiconductors, that index less the one within the layers was 0.2 to 0.6 too high, so a large birefringence may be half the real one, and a small one many times too small or of the wrong sign.", "The remaining notes are on the crystal's structure and ground state.", "Nearly all the compounds of At from which the hull is built are copies of like elements' compounds, so a missing competing phase is likelier than usual.", "Spin–orbit coupling, left out unless a result names it, is strong in At. In our r²SCAN tests it raised four astatides' formation energies by 0.2 eV per At atom, lowered KAtF₄'s by as much, and narrowed the astatides' gaps by up to 0.9 eV.", "The gap in r²SCAN+rVV10 is typically 20 to 30% too narrow, by our tests.", "With spin–orbit coupling a gap in r²SCAN+rVV10 is usually too narrow, so it needn't be nearer the real one than the gap without."], "caution": "The crystal's structure or ground state is in some doubt; see the notes after the results.", "values": {"refractive_index_at_long_wavelengths": 2.23, "electronic_permittivity": 4.98, "refractive_index_at_589_nm": 2.35, "refractive_index_at_589_nm_by_polarisation": {"across c": 2.36, "along c": 2.32}, "birefringence_at_long_wavelengths": 0.029, "birefringence_at_589_nm": 0.037, "abbe_number": 14, "onset_of_direct_absorption_at_1_per_μm_eV": 3.58, "onset_above_band_gap_eV": 0.42, "onset_of_direct_absorption_at_10_per_μm_eV": 3.73, "direct_absorption_at_589_nm_per_μm": 0, "efficiency_of_an_ideal_solar_cell_0.5_μm_thick_by_direct_absorption_percent": 0.9}, "structure": {"cell": {"a": 4.896, "c": 34.127}, "sites": [["Ac", "6c", 0, 0, 0.1116], ["S", "6c", 0, 0, 0.1988], ["At", "6c", 0, 0, 0.3815]], "relaxed_in": "r²SCAN+rVV10", "starting_structure": "a guess, made by putting other elements into another crystal's structure, with its cell estimated from like compounds, by learned potentials and a fit to DFT's volumes"}, "ground_state": {"method": "r²SCAN+rVV10", "program": "dft", "energy_above_hull_meV_per_atom": 19, "magnetic_order": "none"}, "notes_on_the_results": {"notes": ["Every transition is moved up by 0.37 eV, which without the coupling would make the least direct gap 3.96 eV, as in HSE06. The coupling narrows r²SCAN's least direct gap by 0.44 eV, to 3.15 eV, which the shift makes 3.52 eV. It narrows r²SCAN's band gap by 0.45 eV, and the same change turns the 3.61 eV in HSE06 into 3.16 eV.", "The polarisations' onsets lie close together: their spread, from where one reaches 1 per μm to where all do, is 0.04 eV.", "Up to 11 eV, the mean ε₂, smoothed by 0.1 eV, has a peak of 9.4 at 5.9 eV.", "Sunlight (AM1.5G) offers 1.2 mA/cm² above the band gap of 3.16 eV, of which a film 500 nm thick on a mirror, with no reflection at its front, absorbs 0.3 by direct transitions. With only the radiative loss of a perfect absorber with that gap, a film's efficiency would be 0.9%. With so indirect a gap a real film also absorbs with a phonon's help, as silicon does, and could be far more efficient.", "Without the coupling, by the same functional and shift, absorption would reach 1 per μm at 4.07 eV, which is 0.46 eV above its band gap of 3.61 eV; the spread between polarisations would be 0.11 eV; the index at 589 nm would be 2.30; the Abbe number would be 17.4; a film's efficiency would be 0.0%.", "The remaining notes are on the crystal's structure and ground state.", "The crystal lies 19 meV per atom above another structure of this formula, one built by analogy with a form of LaSI, in space group P4/nmm."]}, "run_times": {"this_property": ["r²SCAN single point, 2 runs (6 atoms): 10 s (49 k-points) and 46 s (200 k-points) on 4 vCPUs (Intel Xeon).", "r²SCAN single point with band energies, 2 runs (6 atoms, 49 k-points): 13 s (bands at 15 k-points) and 16 s (bands at 57 k-points) on 4 vCPUs.", "HSE06 single point with band energies (6 atoms, 25 k-points, bands at 5 k-points): 17 s on 16 vCPUs (AMD EPYC).", "r²SCAN+SOC single point with band energies (6 atoms, 49 k-points, with a search for the band edges over many further k-points): 2.0 min on 16 vCPUs (AMD EPYC).", "r²SCAN+SOC single point with independent-particle optics (6 atoms, 100 k-points, 6,400-point k-mesh for the optics, 128 empty bands): 17 min on 32 vCPUs (AMD EPYC).", "r²SCAN single point with independent-particle optics (6 atoms, 100 k-points, 6,400-point k-mesh for the optics, 64 empty bands): 2.4 min on 16 vCPUs (AMD EPYC).", "r²SCAN single point with independent-particle optics (6 atoms, 100 k-points, 64 empty bands, k·p interpolation between the k-points): 3.3 min on 4 vCPUs (AMD EPYC).", "Together these used 11 vCPU-hours."]}}